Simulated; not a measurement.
{"formula": "Mg3Pd2Sn2", "space_group": "C2/m", "property": "relaxed structure and formation energy", "method": {"name": "r²SCAN", "program": "dft", "known_error": "On alloys and other crystals with few anions or none in our tests, it missed measured formation enthalpies by 0.05 eV per atom and volumes by 1.5% on average. Its competing phases and elements may have used any of our builds. Put on one zero, their energies agreed within 0.13 meV per atom in nine of ten, but about one magnetic run in fifty ended in another state."}, "notes": ["The values with spin–orbit coupling rest on a further run, with no atom moved. All the others leave it out.", "The hull is built from a list of measured and predicted phases of these elements, in the same method. Most of those were relaxed by a learned potential and then loosely by DFT, which in a few left the potential's cell as it was.", "In our tests the cohesive energies of 22 transition metals missed by 0.4 eV per atom on average, and a compound carries its elements' errors in proportion.", "The states at the Fermi level are averaged over about 0.1 eV.", "A label such as Mg1 counts that element's sites, in the structure's order.", "The formation energy is relative to hcp Mg, fcc Pd (ferromagnetic in r²SCAN, unlike the real metal; the moments lower that metal by about 10 meV per Pd atom) and grey Sn.", "Our list of phases has no other structure of this formula, so none was compared.", "r²SCAN puts grey tin, the reference for Sn, about 0.1 eV per atom too far below white tin, the metal (against the real difference in Mehl et al., arXiv:2010.07168). So a metal's formation energy can be about 0.1 eV too high for each Sn atom, as our fit to measured intermetallics also finds, with a wide scatter. That changes its energy above the hull only where elemental Sn is a competing phase."], "structure": {"cell": {"a": 8.444, "b": 4.46, "c": 7.932, "beta": 113.97}, "sites": [["Mg", "2a", 0, 0, 0], ["Mg", "4i", 0.1269, 0, 0.4066], ["Pd", "4i", 0.2965, 0, 0.7802], ["Sn", "4i", 0.3799, 0, 0.2007]], "relaxed_in": "r²SCAN", "before_relaxation": {"source": "a calculated one from the Alexandria database", "space_group": "C2/m", "cell": {"a": 8.838, "b": 4.356, "c": 8.051, "beta": 115.11}, "sites": [["Mg", "2a", 0, 0, 0], ["Mg", "4i", 0.1248, 0, 0.4121], ["Pd", "4i", 0.3166, 0, 0.7819], ["Sn", "4i", 0.3696, 0, 0.1997]]}}, "values": {"formation_energy_eV_per_atom": -0.455, "energy_above_hull_meV_per_atom": 59, "cohesive_energy_eV_per_atom": 3.29, "band_gap_eV": 0.0, "states_at_fermi_level_per_eV_per_atom": 0.29, "unenhanced_sommerfeld_coefficient_mJ_per_K2_per_mol_of_atoms": 0.68, "density_g_per_cm3": 6.36, "volume_Å3_per_atom": 19.5, "magnetic_order": "none", "formation_energy_with_spin_orbit_eV_per_atom": -0.453, "band_gap_with_spin_orbit_eV": 0.0, "states_at_fermi_level_with_spin_orbit_per_eV_per_atom": 0.29, "dimensions_of_bonding": 3, "is_polar": false, "nearest_neighbours_Å": {"Pd–Sn": 2.67, "Mg–Pd": 2.72}, "neighbours": {"Mg1": "6 Pd (4 at 2.92 and 2 at 3.58 Å), 6 Sn (2 at 2.95 and 4 at 3.14 Å) and 2 Mg at 2.96 Å", "Mg2": "4 Pd (1 at 2.72, 2 at 2.89 and 1 at 3.27 Å), 4 Mg (1 at 2.96, 2 at 3.00 and 1 at 3.06 Å) and 3 Sn (2 at 3.04 and 1 at 3.17 Å)", "Pd": "4 Sn (1 at 2.67, 2 at 2.72 and 1 at 3.12 Å) and 7 Mg at 2.72 to 3.58 Å", "Sn": "4 Pd (1 at 2.67, 2 at 2.72 and 1 at 3.12 Å) and 6 Mg at 2.95 to 3.17 Å"}, "shortest_distances_of_other_pairs_Å": {"Pd–Pd": 3.77, "Sn–Sn": 3.78}, "lowest_mixture_of_other_formulas": [{"formula": "Mg2Pd3Sn2", "space_group": "R3m", "share_of_atoms": 0.6, "formation_energy_eV_per_atom": -0.64, "structure_is_from": "OQMD"}, {"formula": "Mg2Sn", "space_group": "Fm-3m", "share_of_atoms": 0.343, "formation_energy_eV_per_atom": -0.26, "structure_is_from": "the Materials Project"}, {"formula": "MgPd", "space_group": "Pm-3m", "share_of_atoms": 0.057, "formation_energy_eV_per_atom": -0.717, "structure_is_from": "the Materials Project"}], "energy_above_that_mixture_meV_per_atom": 59}, "notes_on_the_results": {"notes": ["DFT reaches this structure both by itself and after a learned potential has taken the relaxation's first steps. No distortion of lower symmetry was looked for, except any that an order of spins or orbitals brings, so the crystal may be unstable against one.", "The relaxed crystal is itself among the listed phases, one from Alexandria.", "No moments survive from a start with parallel spins."]}, "run_times": {"relaxation_and_ground_state": ["The learned potential PET-MAD, first guess at the structure, which DFT may not use (7 atoms): 11 s on 4 vCPUs (AMD EPYC).", "r²SCAN single point, 4 runs (7 atoms): from 10 s (240 k-points, light settings) to 17 s (240 k-points, spin-polarised, light settings) on 4 vCPUs (AMD EPYC), summing to 51 s.", "r²SCAN single point (7 atoms, 726 k-points): 5 s on 16 vCPUs (AMD EPYC).", "r²SCAN relaxation, 2 runs (7 atoms): 13 s (256 k-points, 8 steps) and 16 s (726 k-points, 5 steps) on 16 vCPUs (AMD EPYC).", "r²SCAN relaxation (7 atoms, 108 k-points, 6 steps): 17 s on 4 vCPUs (AMD EPYC).", "r²SCAN single point with band energies (7 atoms, 375 k-points, bands at 418 k-points): 11 s on 16 vCPUs (AMD EPYC).", "r²SCAN single point with density of states (7 atoms, 192 k-points, 1,536-point k-mesh for the density of states): 9 s on 16 vCPUs (AMD EPYC).", "r²SCAN+SOC single point with density of states (7 atoms, 192 k-points, 1,536-point k-mesh for the density of states): 31 s on 16 vCPUs (AMD EPYC).", "Together these used 28 vCPU-minutes."]}}